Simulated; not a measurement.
{"material": "amorphous SiO₂/largely crystalline HfO₂ with an oxide layer of 75% Pr and 25% P", "family": "dipole layers between amorphous silica and largely crystalline hafnia", "design": {"dopant": "Pr", "codopant": "P", "share": 25}, "added_cations_1e14_per_cm2": {"P": 1.81, "Pr": 5.44}, "method": "Learned potentials made this structure. NEP89 quenched the two films, and PET-MAD relaxed them, and then, with every mass set to 25 u, melted the middle of the stack at 5000 K, held it at 3200 K for 4.5 ps, cooled it to 1400 K in 9 ps and then to 100 K, and relaxed it. r²SCAN in our DFT code at 500 eV (PAW, Γ point, dipole correction) then relaxed it for up to 12 steps, towards 0.12 eV/Å. Atoms tagged 0 stayed where the potentials put them, and those tagged 2 moved as one body. The undoped stacks' and crystalline oxides' values were calculated beforehand in our DFT code, with the same PAW files. A threshold shift is the vacuum step of a blank, which is the same stack with a layer of HfO₂, less this stack's. The learned potential is poor for open 4f shells, so it melted La in place of Pr, and only the DFT relaxation tells the two apart. There Pr is trivalent, with its 4f electrons held in the core, so their levels are left out of the gap. In trials with P alone, no chain of bonds joined the silica to the hafnia in 3 of 16 cells. The shift of such a cell is that of two separate faces with the oxide between them, and not of a bonded gate stack.", "check_against_measurements": "This method missed its check: for six elements, differences between mean shifts were 0.32 V off, where 0.25 was allowed and predicting no change gives 0.44. That supports a large change's direction, and not its size. The other quantities are unchecked. No measured shift was compared for P. No measured shift was compared for Pr.", "limits": "There is no silicon channel, gate metal or fixed charge, and the layer was put at the interface by hand. The potentials have no explicit long-range electrostatics. PET-MAD's energies favour large dipoles more than r²SCAN's do, so it probably exaggerates differences between layers. The slab's free faces can set its gap. The melt's height is fixed by an assumed volume for each oxide, which the added thickness mostly repeats.", "note": "This is one small glass. Its step scatters from glass to glass by 0.6 to 1.2 V, depending on the layer, so only the mean of many is a prediction. A state's shares are as our DFT code divides it among the atoms, and another division would give other shares.", "caution": "Some of these results are doubtful; see the notes after them.", "zero_of_the_shifts": "The blank only adds HfO₂ to HfO₂, which should shift nothing, yet its vacuum step lies 0.26 ± 0.05 V from that of the stack with no layer, for an unknown cause. So the zero of these shifts is unsure by about that much, and those from the blank were mostly more negative than the measured ones.", "threshold_shift_of_all_cells_V": {"mean": -0.484, "standard_error": 0.085, "cells": 127, "mean_from_the_stack_with_no_layer": -0.223}, "r2SCAN": {"vacuum_step_hafnia_less_silica_eV": -1.056, "slab_gap_eV": 4.387, "highest_filled_state_shares": {"O": 0.96, "Si": 0.0, "Hf": 0.01, "P": 0.01, "Pr": 0.02}, "lowest_empty_state_shares": {"O": 0.4, "Si": 0.0, "Hf": 0.6, "P": 0.0, "Pr": 0.0}, "threshold_shift_V": 0.308, "largest_force_left_eV_per_angstrom": 0.314, "dopants": {"P": {"effective_coordination_number": 3.95, "oxygen_bond_angstrom": 1.546, "share_of_its_oxygens_on_Si": 0.25, "share_of_its_oxygens_on_Hf": 0.12}, "Pr": {"effective_coordination_number": 5.36, "oxygen_bond_angstrom": 2.411, "share_of_its_oxygens_on_Si": 0.24, "share_of_its_oxygens_on_Hf": 0.55}}, "Si_O_Si_bridges": 45, "oxygens_on_one_Si": 6, "O_O_bonds": 0}, "structure_from_the_learned_potentials": {"cell_angstrom": [10.5, 10.5, 29.0], "elements": "O Si Si O Si Si O O O O O O O O Si Si O Si O O Si O Si O O O O O O O O O Si Si Si Si O Si O O O O O O O O O Si Si Si O O Si O Si Si Si O O Si O Si O O O O O O O O Si O O O O Hf O Hf Hf O O Hf O O Hf O O O O O O O O O Hf O O O O Hf Hf O Hf Hf Hf O O Hf O Hf O O Hf Hf Hf O Hf O Hf Hf O Hf O O O O O O O O O O O O Hf O O Hf O O Hf Hf O O O O O P O Pr O Pr O O O O O O Pr P Pr Pr O O Pr O", "tags": "0011110101001001111010101000011110000011100111111000010001011110000010012121122121112112222211121212122112222122222112121111111221211112222112121111111111111111111111", "positions_angstrom": [[3.792, 8.636, 7.42], [7.759, 6.128, 5.687], [9.754, 1.184, 9.249], [5.327, 9.35, 12.046], [10.454, 8.777, 8.674], [2.086, 9.558, 10.776], [2.529, 9.743, 5.491], [4.071, 5.305, 9.613], [0.84, 8.974, 7.294], [9.645, 7.362, 8.778], [9.82, 1.981, 7.822], [0.315, 0.647, 5.802], [0.99, 8.784, 9.914], [5.934, 2.507, 5.396], [5.158, 8.145, 8.161], [6.666, 10.182, 11.488], [8.222, 3.821, 11.755], [3.14, 1.278, 8.848], [3.764, 4.085, 11.79], [5.305, 6.587, 7.779], [0.83, 1.177, 12.085], [7.894, 6.068, 7.298], [4.649, 5.231, 11.111], [7.062, 10.428, 5.35], [6.446, 2.934, 9.571], [6.581, 5.103, 5.238], [7.075, 1.338, 7.548], [5.059, 8.904, 5.113], [7.426, 7.683, 5.278], [5.111, 8.236, 9.749], [3.001, 8.387, 11.419], [6.35, 0.27, 9.972], [7.916, 3.476, 10.14], [0.003, 4.905, 5.826], [1.467, 10.311, 6.575], [2.9, 5.617, 5.62], [6.392, 8.9, 7.418], [5.436, 4.038, 5.704], [1.282, 4.577, 11.044], [4.667, 6.671, 11.91], [8.653, 2.042, 10.017], [0.161, 3.307, 5.672], [8.515, 2.015, 5.5], [6.228, 4.969, 11.1], [1.554, 10.2, 12.179], [0.365, 1.138, 10.48], [2.797, 2.664, 9.643], [7.247, 4.984, 12.38], [6.128, 1.476, 8.857], [7.073, 1.446, 5.93], [10.377, 5.223, 7.424], [4.625, 1.343, 8.128], [3.629, 8.592, 5.784], [8.616, 4.766, 9.378], [6.535, 8.962, 5.779], [9.963, 1.967, 6.202], [4.356, 5.309, 8.043], [1.968, 2.306, 12.149], [9.2, 5.596, 5.104], [2.399, 3.45, 11.069], [3.045, 0.058, 9.941], [4.583, 8.155, 11.257], [9.511, 10.107, 8.868], [1.372, 5.433, 5.152], [4.016, 4.548, 5.033], [2.956, 5.472, 7.245], [5.168, 4.098, 7.319], [2.117, 0.875, 7.649], [7.126, 0.83, 12.453], [3.246, 7.139, 5.212], [9.157, 5.873, 8.277], [7.317, 0.886, 18.89], [4.29, 7.502, 23.967], [0.663, 4.069, 20.227], [0.792, 10.317, 23.922], [4.066, 2.623, 18.743], [4.308, 3.988, 20.33], [0.792, 3.697, 22.432], [4.292, 8.948, 22.445], [7.715, 6.265, 19.43], [6.044, 5.112, 21.951], [2.679, 10.297, 19.84], [4.266, 8.958, 20.273], [7.94, 6.475, 12.327], [4.291, 3.696, 22.435], [7.68, 8.338, 14.025], [0.539, 2.05, 16.625], [6.044, 10.362, 21.961], [0.791, 5.062, 23.908], [7.789, 10.316, 23.922], [7.794, 5.063, 23.908], [2.542, 5.111, 21.952], [7.818, 9.234, 20.361], [9.836, 7.968, 12.688], [0.798, 2.867, 18.418], [7.789, 2.258, 23.963], [9.585, 4.288, 18.102], [7.789, 7.503, 23.966], [4.53, 0.972, 19.805], [6.041, 6.358, 23.538], [0.296, 0.598, 15.364], [4.29, 2.256, 23.966], [0.792, 8.95, 22.448], [7.917, 2.718, 18.435], [6.105, 5.125, 19.777], [2.542, 2.582, 22.15], [9.542, 7.836, 22.156], [7.792, 8.95, 22.446], [9.54, 10.362, 21.966], [6.04, 10.066, 19.736], [6.041, 7.835, 22.155], [2.541, 10.363, 21.963], [9.541, 6.357, 23.538], [9.54, 1.115, 23.547], [2.541, 6.358, 23.538], [2.571, 3.885, 18.126], [9.443, 10.306, 19.738], [0.792, 2.259, 23.962], [9.479, 5.444, 19.84], [6.041, 1.111, 23.544], [4.202, 1.51, 17.074], [0.718, 7.983, 17.533], [2.603, 9.284, 18.125], [7.151, 6.122, 16.182], [0.786, 9.553, 20.289], [2.137, 1.611, 19.235], [8.875, 0.263, 15.564], [9.54, 2.583, 22.152], [4.296, 10.314, 23.919], [4.779, 6.347, 18.837], [4.292, 5.062, 23.908], [5.941, 9.017, 18.012], [9.657, 9.293, 18.052], [2.909, 0.866, 15.004], [4.173, 7.979, 17.776], [9.542, 5.111, 21.95], [6.04, 2.583, 22.151], [7.79, 3.698, 22.433], [2.542, 7.837, 22.155], [7.841, 3.806, 20.239], [8.848, 5.091, 16.205], [2.541, 1.113, 23.545], [0.317, 6.797, 19.292], [0.792, 7.503, 23.966], [7.779, 8.898, 11.532], [4.116, 3.199, 15.265], [5.963, 3.595, 18.392], [4.135, 1.664, 15.519], [9.708, 1.722, 19.145], [5.14, 5.293, 15.457], [5.454, 1.087, 14.956], [2.484, 5.682, 19.637], [0.996, 9.241, 15.778], [6.584, 4.543, 13.756], [4.508, 7.659, 15.859], [9.604, 4.762, 14.472], [7.893, 3.207, 16.468], [2.394, 6.85, 17.527], [0.459, 5.793, 12.892], [8.331, 7.987, 12.712], [2.87, 8.688, 14.358], [7.594, 1.914, 14.349], [9.779, 6.932, 16.593], [10.416, 1.256, 13.413], [7.887, 8.57, 16.449], [2.129, 6.754, 13.957]]}, "structure_after_r2SCAN": {"cell_angstrom": [10.5, 10.5, 29.0], "elements": "O Si Si O Si Si O O O O O O O O Si Si O Si O O Si O Si O O O O O O O O O Si Si Si Si O Si O O O O O O O O O Si Si Si O O Si O Si Si Si O O Si O Si O O O O O O O O Si O O O O Hf O Hf Hf O O Hf O O Hf O O O O O O O O O Hf O O O O Hf Hf O Hf Hf Hf O O Hf O Hf O O Hf Hf Hf O Hf O Hf Hf O Hf O O O O O O O O O O O O Hf O O Hf O O Hf Hf O O O O O P O Pr O Pr O O O O O O Pr P Pr Pr O O Pr O", "tags": "0011110101001001111010101000011110000011100111111000010001011110000010012121122121112112222211121212122112222122222112121111111221211112222112121111111111111111111111", "positions_angstrom": [[3.792, 8.636, 7.42], [7.759, 6.128, 5.687], [9.738, 1.182, 9.219], [5.561, 9.236, 12.014], [10.484, 8.768, 8.685], [2.116, 9.622, 10.754], [2.529, 9.743, 5.491], [3.979, 5.356, 9.586], [0.84, 8.974, 7.294], [9.667, 7.356, 8.788], [9.82, 1.981, 7.822], [0.315, 0.647, 5.802], [1.09, 8.777, 9.873], [5.934, 2.507, 5.396], [5.158, 8.145, 8.161], [6.772, 10.188, 11.362], [8.071, 3.854, 11.712], [3.146, 1.308, 8.822], [3.967, 4.001, 11.674], [5.305, 6.587, 7.779], [0.811, 1.314, 11.92], [7.894, 6.068, 7.298], [4.712, 5.251, 11.005], [7.062, 10.428, 5.35], [6.419, 2.917, 9.561], [6.581, 5.103, 5.238], [7.075, 1.338, 7.548], [5.059, 8.904, 5.113], [7.426, 7.683, 5.278], [5.03, 8.207, 9.744], [3.079, 8.576, 11.542], [6.332, 0.212, 9.864], [7.892, 3.462, 10.094], [0.003, 4.905, 5.826], [1.467, 10.311, 6.575], [2.9, 5.617, 5.62], [6.392, 8.9, 7.418], [5.436, 4.038, 5.704], [1.478, 4.688, 11.007], [4.604, 6.647, 11.904], [8.64, 2.028, 10.015], [0.161, 3.307, 5.672], [8.515, 2.015, 5.5], [6.299, 5.211, 10.78], [1.456, 10.3, 12.088], [0.448, 1.241, 10.312], [2.84, 2.731, 9.545], [7.252, 5.229, 12.144], [6.113, 1.463, 8.836], [7.073, 1.446, 5.93], [10.377, 5.223, 7.424], [4.625, 1.343, 8.128], [3.629, 8.592, 5.784], [8.646, 4.733, 9.354], [6.535, 8.962, 5.779], [9.963, 1.967, 6.202], [4.356, 5.309, 8.043], [2.019, 2.355, 12.022], [9.2, 5.596, 5.104], [2.526, 3.496, 10.989], [3.08, 0.124, 9.948], [4.621, 8.167, 11.285], [9.536, 10.093, 8.879], [1.372, 5.433, 5.152], [4.016, 4.548, 5.033], [2.956, 5.472, 7.245], [5.168, 4.098, 7.319], [2.117, 0.875, 7.649], [7.125, 0.893, 12.272], [3.246, 7.139, 5.212], [9.157, 5.873, 8.277], [6.974, 1.439, 18.366], [3.878, 8.096, 23.36], [0.254, 4.625, 19.627], [0.381, 10.91, 23.315], [3.666, 3.207, 18.138], [3.884, 4.556, 19.73], [0.38, 4.29, 21.825], [3.881, 9.542, 21.838], [7.313, 6.818, 18.802], [5.633, 5.705, 21.343], [2.265, 10.904, 19.223], [3.851, 9.544, 19.65], [7.949, 6.68, 11.94], [3.88, 4.289, 21.827], [7.961, 8.502, 13.696], [0.093, 2.495, 16.094], [5.632, 10.955, 21.353], [0.38, 5.656, 23.3], [7.378, 10.91, 23.314], [7.382, 5.657, 23.3], [2.131, 5.704, 21.344], [7.415, 9.789, 19.77], [10.038, 7.919, 12.302], [0.388, 3.434, 17.81], [7.378, 2.852, 23.356], [9.159, 4.83, 17.52], [7.378, 8.097, 23.359], [4.129, 1.56, 19.195], [5.629, 6.952, 22.93], [-0.284, 0.927, 15.018], [3.878, 2.85, 23.358], [0.38, 9.544, 21.84], [7.526, 3.272, 17.898], [5.699, 5.695, 19.19], [2.131, 3.175, 21.543], [9.13, 8.429, 21.548], [7.38, 9.543, 21.839], [9.129, 10.956, 21.358], [5.649, 10.673, 19.172], [5.629, 8.429, 21.547], [2.13, 10.956, 21.356], [9.129, 6.95, 22.93], [9.128, 1.708, 22.939], [2.13, 6.952, 22.93], [2.157, 4.463, 17.484], [9.014, 10.895, 19.147], [0.38, 2.852, 23.355], [9.067, 5.987, 19.25], [5.63, 1.704, 22.937], [3.91, 2.174, 16.45], [0.231, 8.47, 17.089], [2.269, 9.953, 17.487], [6.628, 6.651, 15.632], [0.378, 10.127, 19.657], [1.751, 2.216, 18.629], [8.303, 0.716, 15.126], [9.129, 3.177, 21.544], [3.884, 10.908, 23.312], [4.338, 6.944, 18.406], [3.881, 5.656, 23.3], [5.587, 9.598, 17.491], [9.254, 9.897, 17.446], [2.54, 1.228, 14.572], [3.802, 8.591, 17.361], [9.131, 5.704, 21.343], [5.628, 3.176, 21.544], [7.379, 4.291, 21.826], [2.131, 8.43, 21.548], [7.449, 4.39, 19.674], [8.301, 5.606, 15.655], [2.13, 1.707, 22.938], [-0.054, 7.347, 18.834], [0.38, 8.096, 23.359], [8.032, 9.069, 11.246], [3.364, 3.761, 14.614], [5.58, 4.16, 17.843], [3.646, 2.26, 14.908], [9.33, 2.303, 18.601], [4.452, 5.922, 14.646], [4.965, 1.852, 14.218], [2.085, 6.184, 19.033], [0.504, 9.583, 15.276], [6.367, 4.905, 13.427], [4.246, 8.32, 15.448], [9.251, 5.275, 14.003], [7.514, 3.685, 15.944], [2.006, 7.495, 17.012], [0.658, 5.865, 12.814], [8.538, 8.089, 12.38], [2.508, 9.175, 14.178], [7.154, 2.415, 13.896], [9.299, 7.366, 16.244], [10.218, 1.497, 13.071], [7.406, 8.963, 15.991], [2.39, 6.85, 13.857]]}, "notes_on_the_results": {"known_limit": "Where our DFT code holds a lanthanide's 4f shell in the core, it uses pslibrary's PAW files with an added f projector. That projector was set by agreement with VASP, so a repeat in VASP isn't wholly independent. "}, "run_times": ["melt and quench of 2 cells with the learned potential PET-MAD, 64 runs (166 atoms): 2,110 to 5,185 s each on 4 vCPUs (AMD EPYC, Intel Xeon).", "r²SCAN relaxation in our DFT code, 127 runs (166 atoms): 153 to 1,042 s each on 16 vCPUs (AMD EPYC, Intel Xeon).", "HSE06 single point in our DFT code, 4 runs (166 atoms): 473 to 722 s each on 16 vCPUs (AMD EPYC)."]}